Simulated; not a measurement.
{"formula": "Hf4C3O", "space_group": "Cmmm", "property": "relaxed structure and formation energy", "method": {"name": "r²SCAN", "program": "dft", "known_error": "On alloys and other crystals with few anions or none in our tests, it missed measured formation enthalpies by 0.05 eV per atom and volumes by 1.5% on average. Its competing phases and elements may have used any of our builds. Put on one zero, their energies agreed within 0.13 meV per atom in nine of ten, but about one magnetic run in fifty ended in another state."}, "notes": ["A learned potential took the relaxation's first steps, and DFT finished it. No distortion of lower symmetry was looked for, except any that an order of spins or orbitals brings, so the crystal may be unstable against one.", "The values with spin–orbit coupling rest on a further run, with no atom moved. All the others leave it out.", "The hull is built from a list of measured and predicted phases of these elements, in the same method. Most of those were relaxed by a learned potential and then loosely by DFT, which in a few left the potential's cell as it was.", "In our tests the cohesive energies of 22 transition metals missed by 0.4 eV per atom on average, and a compound carries its elements' errors in proportion.", "The states at the Fermi level are averaged over about 0.1 eV.", "A label such as Hf1 counts that element's sites, in the structure's order.", "The formation energy is relative to hcp Hf, graphite and O₂ molecules.", "Our list of phases has no other structure of this formula, so none was compared."], "structure": {"cell": {"a": 6.551, "b": 9.218, "c": 3.261}, "sites": [["Hf", "4g", 0.2628, 0, 0], ["Hf", "4j", 0, 0.2538, 0.5], ["C", "2c", 0.5, 0, 0.5], ["C", "4e", 0.25, 0.25, 0], ["O", "2d", 0, 0, 0.5]], "relaxed_in": "r²SCAN", "before_relaxation": {"source": "a calculated one from the Alexandria database", "space_group": "Cmmm", "cell": {"a": 6.569, "b": 9.243, "c": 3.27}, "sites": [["Hf", "4g", 0.2626, 0, 0], ["Hf", "4j", 0, 0.2538, 0.5], ["C", "2c", 0.5, 0, 0.5], ["C", "4e", 0.25, 0.25, 0], ["O", "2d", 0, 0, 0.5]]}}, "values": {"formation_energy_eV_per_atom": -1.543, "energy_above_hull_meV_per_atom": 27, "cohesive_energy_eV_per_atom": 7.93, "band_gap_eV": 0.0, "states_at_fermi_level_per_eV_per_atom": 0.2, "unenhanced_sommerfeld_coefficient_mJ_per_K2_per_mol_of_atoms": 0.47, "density_g_per_cm3": 12.92, "volume_Å3_per_atom": 12.31, "magnetic_order": "none", "formation_energy_with_spin_orbit_eV_per_atom": -1.539, "band_gap_with_spin_orbit_eV": 0.0, "states_at_fermi_level_with_spin_orbit_per_eV_per_atom": 0.2, "dimensions_of_bonding": 3, "is_polar": false, "nearest_neighbours_Å": {"Hf–C": 2.25, "Hf–O": 2.34}, "neighbours": {"Hf1": "4 C (2 at 2.25 and 2 at 2.31 Å) and 2 O at 2.37 Å [HfC₄O₂ octahedron]", "Hf2": "5 C (1 at 2.27 and 4 at 2.31 Å) and 1 O at 2.34 Å [HfC₅O octahedron]", "C1": "6 Hf (4 at 2.25 and 2 at 2.27 Å)", "C2": "6 Hf at 2.31 Å", "O": "6 Hf (2 at 2.34 and 4 at 2.37 Å)"}, "shortest_distances_of_other_pairs_Å": {"Hf–Hf": 3.11}, "lowest_mixture_of_other_formulas": [{"formula": "Hf10C8O", "space_group": "P-1", "share_of_atoms": 0.679, "formation_energy_eV_per_atom": -1.264, "structure_is_from": "our own calculations"}, {"formula": "Hf6C5O", "space_group": "C2/m", "share_of_atoms": 0.214, "formation_energy_eV_per_atom": -1.422, "structure_is_from": "Alexandria"}, {"formula": "HfO2", "space_group": "P2_1/c", "share_of_atoms": 0.107, "formation_energy_eV_per_atom": -3.802, "structure_is_from": "the Materials Project"}], "energy_above_that_mixture_meV_per_atom": 27}, "notes_on_the_results": {"notes": ["Through its 4 C and 2 O, Hf1 shares edges with 12 Hf, and corners with 6 Hf (Hf–C/O–Hf 180°). Through its 5 C and 1 O, Hf2 shares edges with 12 Hf, and corners with 6 Hf (Hf–C/O–Hf 180°).", "The relaxed crystal is itself among the listed phases, one from Alexandria.", "No lower state came from starting with parallel spins."]}, "run_times": {"relaxation_and_ground_state": ["The learned potential PET-MAD, first guess at the structure, which DFT may not use (8 atoms): 11 s on 4 vCPUs (AMD EPYC).", "r²SCAN single point, 5 runs (8 atoms): from 13 s (96 k-points, spin-polarised) to 20 s (336 k-points, spin-polarised, light settings) on 4 vCPUs (AMD EPYC), summing to 77 s.", "r²SCAN relaxation, 2 runs (8 atoms): 8 s (384 k-points, 5 steps) and 11 s (936 k-points, 4 steps) on 16 vCPUs (AMD EPYC).", "r²SCAN single point with band energies (8 atoms, 432 k-points, bands at 336 k-points): 10 s on 16 vCPUs (AMD EPYC).", "r²SCAN single point with density of states (8 atoms, 225 k-points, 1,800-point k-mesh for the density of states): 9 s on 16 vCPUs (AMD EPYC).", "r²SCAN+SOC single point with density of states (8 atoms, 225 k-points, 1,800-point k-mesh for the density of states): 22 s on 16 vCPUs (AMD EPYC).", "Together these used 22 vCPU-minutes."]}}